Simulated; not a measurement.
{"formula": "LaTmO3", "space_group": "Pnma", "property": "point defect", "of": {"defect": "N on O's site", "site": ["O", "8d", 0.196, 0.5645, 0.6944]}, "method": {"name": "r²SCAN supercell at one k-point, searched from several starting structures in PBEsol, corrected for its size, and set against HSE06's band edges", "program": "VASP 6.6.1, with our DFT code for the band edges and the permittivity, and pydefect 0.10.1 for the correction", "known_error": "Twenty-four acceptors' levels were 0.26 eV from measured ones on average, and mostly too deep; formation energies were 0.5 eV off for Schottky and Frenkel pairs, nearly all in halides, and a like calculation of neutral oxygen vacancies was 0.8 eV off."}, "notes": ["Only the nearest neighbours are listed, so longer bonds may be left out.", "The remaining notes are on the crystal's structure and ground state.", "Tm is calculated as trivalent, with its 4f electrons held in the core, so their moment and levels are left out. Its PAW file is pslibrary's, regenerated with an added f projector that was set by agreement with VASP.", "Tm's empty 4f level may really lie below the conduction band, and narrow the gap.", "The gap in r²SCAN is usually too narrow, unless a real 4f level lies inside it."], "caution": "Some of these results are doubtful; see the notes after them.", "structure": {"cell": {"a": 6.017, "b": 8.394, "c": 5.828}, "sites": [["La", "4c", 0.0487, 0.25, 0.4854], ["Tm", "4a", 0, 0, 0], ["O", "4c", 0.4485, 0.25, 0.6212], ["O", "8d", 0.196, 0.5645, 0.6944]], "relaxed_in": "r²SCAN", "starting_structure": "a calculated one from the Materials Project"}, "values": {"stable_charges": null, "transition_levels": null, "formation_energy_with_fermi_level_at_valence_band_top_eV": null, "formation_energy_with_fermi_level_in_mid_gap_eV": null}, "ground_state": {"method": "r²SCAN", "program": "our DFT code", "energy_above_hull_meV_per_atom": 0, "magnetic_order_without_4f_moments": "none"}, "notes_on_the_results": {"notes": ["Charges from +3 to −1 were calculated, in a supercell of 80 atoms whose images lie 11.7 Å apart. There, at one mean-value k-point, away from Γ, VASP relaxed 21 defect structures with PBEsol, and then, with r²SCAN, the best at each charge that the defect held. A relaxation stops, often at its first step in the second functional, once it is predicted to gain under 4 meV more in the first or 8 meV in the second, and that gain is counted. One that runs out of steps may have up to 50 meV left. The size correction (after Kumagai and Oba) uses a static permittivity of 27 to 38 by axis. Of two sites it is on the one that is lowest at a charge of −1, by 0.02 eV in PBEsol. Its other charges were started only there, and on another site its levels may differ.", "The band edges are HSE06's, by our DFT code, 6.4 eV apart. Aligned by the mean electrostatic potential, HSE06's valence-band top lies 0.73 eV below r²SCAN's, and its conduction-band bottom 0.66 eV above r²SCAN's, whose gap is 5.07 eV with the supercell's settings. The 4f electrons of Tm are held in the core, so any band edge, level or trapping that they would bring is left out. Unless it is said below, a deep level stays put while those edges move, so its depth changes by that edge's shift.", "The defect's levels aren't settled, since at a charge of 0 a run didn't finish or didn't settle.", "The study goes on without counting those runs of the defect, so none of the numbers below is settled. As the Fermi level rises through the gap, the defect's charge goes from +3 to +2, then 0, then −1. (+3/+2) lies 0.50 eV above the valence-band top and 5.95 eV below the conduction-band bottom. (+2/0) lies 1.51 eV above the valence-band top and 4.94 eV below the conduction-band bottom. It takes more than one electron at once (negative U), and there the charge +1 lies 0.16 eV higher. (0/−1) lies 2.27 eV above the valence-band top and 4.18 eV below the conduction-band bottom. A missing state could only deepen the acceptor level.", "At a charge of −1, it has 2 Tm at 2.20 Å and 2 La at 2.31 to 2.66 Å, where O had 2 Tm at 2.21 Å and 2 La at 2.39 to 2.77 Å. At a charge of 0, with one unpaired electron and 71% of the atoms' spin on one N, it has 2 Tm at 2.29 Å and 3 La at 2.38 to 2.92 Å, where O had 2 Tm at 2.21 Å and 3 La at 2.39 to 3.04 Å. At a charge of +2, with one unpaired electron and 60% of the atoms' spin on one N, it has 1 O at 1.40 Å, 1 Tm at 2.36 Å and 1 La at 2.58 Å, where O had 2 Tm at 2.21 Å and 2 La at 2.39 to 2.77 Å (of which 1 La is now 2.64 Å away and 1 Tm is now 2.48 Å away), and lies 0.7 Å off the site, and one O atom has moved 1.2 Å towards the defect's site. At a charge of +3, it has 1 O at 1.31 Å, 1 Tm at 2.40 Å and 1 La at 2.63 Å, where O had 2 Tm at 2.21 Å and 2 La at 2.39 to 2.77 Å (of which 1 La is now 2.76 Å away and 1 Tm is now 2.50 Å away), and lies 0.7 Å off the site, and one O atom has moved 1.3 Å towards the defect's site.", "Formation energy, not settled: 1.01 eV with the Fermi level in mid-gap (−1.55 eV at the valence-band top and −2.22 eV at the conduction-band bottom), under the conditions of growth that favour the defect most, with chemical potentials, counted from the elements at 0 K, of −1.03 eV for N and −4.54 eV for O, in equilibrium with N₂ gas at 1000 K and 1 bar, solid La₂O₃ from the Materials Project and solid TmN from the Materials Project. Where the energy is below zero, the defect would form until it had moved the Fermi level.", "At a charge of 0 the defect can capture an electron from the conduction-band bottom, which frees 4.18 eV. Its luminescence isn't settled, since its levels aren't, so these numbers are only for information. The atoms then move, by 3.0 amu^½ Å in mass-weighted distance, and give 0.92 eV to phonons, so the emission peaks at 3.26 eV. Of that relaxation, 0.37 eV is the correction for the cell's size, mostly for the ions' polarisation beyond it. The motion and its forces are only those within the cell. By the forces that set off that motion, the phonons' mean energy is 47 meV, and so the Huang–Rhys factor is 20. That makes the band 0.49 eV wide at half its height in the cold, and 0.58 eV at 300 K. The two states' parabolas cross 2.9 eV up, which is the classical barrier to capture without light. Any error in HSE06's gap passes into these energies.", "At a charge of 0 at least one starting structure didn't settle, or rearranged the whole cell, and is left out. Much of the conduction-band bottom lies on La, whose 4f levels r²SCAN misplaces, so the defect's levels are less sure than usual.", "The remaining notes are on the crystal's structure and ground state.", "Learned potentials relaxed some other structures of this formula and put them higher, and DFT didn't calculate them, so one may still be lower."]}, "run_times": {"this_property": ["Our DFT code, r²SCAN single point (20 atoms, 36 k-points): 16 s on 4 vCPUs (Intel Xeon Platinum 8259CL).", "Our DFT code, HSE06 single point with band energies (20 atoms, 24 k-points, bands at 2 k-points): 2.2 min on 16 vCPUs (Intel Xeon).", "Our DFT code, r²SCAN single point with band energies (20 atoms, 64 k-points, bands at 4 k-points): 24 s on 4 vCPUs (Intel Xeon 6975P-C).", "Our DFT code, r²SCAN DFPT Γ-point phonons, permittivity and Born charges with their ground state (20 atoms, 36 k-points, 144-point k-mesh for the field's response in a reduced basis): 3.9 min on 16 vCPUs (AMD EPYC).", "pydefect, finite-size charge corrections, 24 runs: 2 to 3 s each on 4 vCPUs, summing to 58 s.", "Its runs, timed or not, include those on the perfect crystal, and any on an element, but not those behind its hull of competing phases."]}}